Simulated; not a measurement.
{"formula": "MgHfWO6", "space_group": "P4_2nm", "property": "piezoelectric response", "method": {"name": "r²SCAN, from the Berry phases and stresses of strained cells, the Born charges and the vibrations at Γ, at 0 K", "program": "dft", "known_error": "In our tests of r²SCAN on three crystals like wurtzite, d₃₃ was 2 to 20% from the measured one, and a soft crystal's coefficients, or those whose electrons' and atoms' parts largely cancel, can be much further off."}, "notes": ["The coefficients are the independent ones of one domain, in Voigt's notation, with x along a and y in the plane of a and b. e is for a held strain, and d for a free crystal. Both change sign in the inverted crystal.", "The values leave out spin–orbit coupling.", "The remaining notes are on the crystal's structure and ground state.", "The gap in r²SCAN is typically 20 to 30% too narrow, by our tests."], "caution": "Some of these results are doubtful; see the notes after them.", "structure": {"cell": {"a": 4.739, "c": 9.233}, "sites": [["Mg", "2a", 0, 0, 0], ["Hf", "2a", 0, 0, 0.3316], ["W", "2a", 0, 0, 0.6671], ["O", "4c", 0.1904, 0.1904, 0.5132], ["O", "4c", 0.1922, 0.1922, 0.8213], ["O", "4c", 0.2121, 0.2121, 0.17]], "relaxed_in": "r²SCAN", "starting_structure": "a calculated one from the Alexandria database"}, "values": {"largest_longitudinal_e_C_per_m2": 0.15, "largest_longitudinal_d_pC_per_N": 0.7, "largest_shear_d_pC_per_N": 1.5, "size_of_hydrostatic_d_pC_per_N": 0.4, "largest_longitudinal_g_mV_m_per_N": 2.6, "largest_thickness_coupling_k2_percent": 0.0, "largest_shear_thickness_coupling_k2_percent": 0.1, "largest_clamped_film_e31f_C_per_m2": 0.13, "largest_harvesting_figure_GPa": 0.07, "e_C_per_m2": {"e15": -0.13, "e31": -0.06, "e33": -0.11}, "d_pC_per_N": {"d15": -1.5, "d31": -0.1, "d33": -0.2}, "elastic_constants_GPa": {"C11": 250, "C12": 163, "C13": 116, "C33": 393, "C44": 89.7, "C66": 180}}, "ground_state": {"method": "r²SCAN", "program": "dft", "energy_above_hull_meV_per_atom": 66, "magnetic_order": "none"}, "notes_on_the_results": {"notes": ["The longitudinal e is largest in size along any direction 45° from c, at −0.15 C/m². Of that, +0.01 comes from the electrons with the atoms held, and −0.16 from the atoms' shifts, to which the vibration at 285 cm⁻¹ (54% Mg and 41% O, by kinetic energy) gives −0.23.", "A plate's most nearly longitudinal thickness vibration has a coupling k² of under 0.1%, however the plate is cut. A shear thickness vibration's k² is up to 0.1%, with the normal along any direction normal to c. Its motion is along (x, y, z) = (0.00, 0.00, 1.00) if the normal lies along x, with an e of 0.13 C/m² in size and a stiffness at zero field of 89.7 GPa. The static permittivity along that normal is 28.5.", "In a film that its substrate holds in the plane, the transverse coefficient e₃₁,f, which is the charge on its faces for a stretch in the plane, is up to 0.13 C/m² in size, with the film's normal along any direction 60° from c. With that normal, e₃₁,f is +0.13 C/m² for a stretch along (x, y, z) = (−0.50, 0.00, 0.87) if the normal lies between x and z, against +0.02 for one across that. Of the +0.13, −0.07 comes from the electrons with the atoms held, and +0.20 from the atoms' shifts, to which the vibration at 285 cm⁻¹ (54% Mg and 41% O, by kinetic energy) gives +0.38. The harvesting figure e₃₁,f²/ε is up to 0.07 GPa, with the normal along (x, y, z) = (0.61, 0.61, 0.50), where the film's relative permittivity is 28.2.", "In size, the largest longitudinal d is 0.7 pC/N, along any direction 51° from c. The largest voltage coefficient g of a plate with electrodes on its faces, which is d over the free crystal's permittivity, both along its normal, is 2.6 mV m/N, along any direction 51° from c. The largest shear coefficient of any cut is 1.5 pC/N in size, with the field along any direction normal to c, and the shear in a plane that contains the field. The hydrostatic coefficient, which is the polarisation that an equal pressure on all sides gives, is 0.4 pC/N in size. For a field along the polar axis, in whichever sense gives the larger result, the least of the three principal strain coefficients is 0.1 pC/N. That is no further from zero than its error of 0.8 pC/N, so its sign isn't settled."]}, "run_times": {"this_property": ["r²SCAN DFPT Γ-point phonons, permittivity and Born charges with their ground state (18 atoms, 64 k-points, further k-points of its own for the field's response): 38 s on 16 vCPUs (AMD EPYC).", "r²SCAN single point with Berry-phase polarisation, 5 runs (18 atoms, 108 k-points): 12 to 76 s each on 4 vCPUs, summing to 2.6 min.", "Together these used 20 vCPU-minutes."]}}